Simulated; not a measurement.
{"formula": "TaMn4Zn", "space_group": "F-43m", "property": "Bader charges", "method": {"name": "r²SCAN, with Bader's analysis of the density", "program": "our DFT code", "known_error": "In our tests on over 100 crystals, our DFT code's and VASP's mean charges of an element differed by 0.01 e in the median, and by about 0.3 e at most, in perchlorates, where our DFT code's match a calculation with all the electrons."}, "notes": ["A Bader charge is not an oxidation state: in a salt it's usually smaller, and in an alloy it also counts how the atoms share the space.", "Our own script averages the atoms' charges, and gives any maximum of the density on a bond between two like atoms of a non-metal or metalloid to those atoms.", "Electrons between the atoms, as in an electride, count as an atom's unless the density has a maximum there.", "The values leave out spin–orbit coupling.", "The remaining notes are on the crystal's structure and ground state.", "r²SCAN can give a metal moments that are too large, or that the real one lacks, and can choose the wrong order."], "caution": "The crystal's structure or ground state is in some doubt; see the notes after the results.", "structure": {"cell": {"a": 6.84}, "sites": [["Ta", "4a", 0, 0, 0], ["Mn", "16e", 0.6236, 0.6236, 0.6236], ["Zn", "4c", 0.25, 0.25, 0.25]], "relaxed_in": "r²SCAN", "starting_structure": "a calculated one from the Alexandria database"}, "values": {"mean_charges_e": {"Ta": 0.81, "Mn": -0.19, "Zn": -0.03}, "mean_basin_volumes_Å3": {"Ta": 16.0, "Mn": 12.6, "Zn": 13.5}}, "ground_state": {"method": "r²SCAN", "program": "our DFT code", "energy_above_hull_meV_per_atom": 152, "magnetic_order": "antiferromagnetic"}, "notes_on_the_results": {"notes": ["The remaining notes are on the crystal's structure and ground state.", "In its magnetic order, a distortion strains the crystal by up to 0.7% and shifts atoms by up to 0.03 Å, which is averaged out in the structure that is given."]}, "run_times": {"this_property": ["Our DFT code, r²SCAN single point with Bader charges (12 atoms, 490 k-points, spin-polarised): 31 s on 16 vCPUs (AMD EPYC)."]}}